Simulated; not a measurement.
{"step": "NH2N* → NHN* + H*", "face": "Ru(10-11)", "about": "Part of a network of reactions for the thermal atomic layer deposition of Ru on itself. The slab was cut from the crystal at rev-vdW-DF2's lattice (a = 2.711, c = 4.276 Å), and is 6.5 Å thick, with its lowest 50% of atoms held. In rev-vdW-DF2 its surface energy is 10% above that of the lowest face that was tried, (0001). In rev-vdW-DF2's tests of this slab with Cl, CO and an adatom, a finer k-mesh than the energies' moved an energy of adsorption by up to 0.02 eV (1.0%), a wider cell (where the site was the same) by 0.008 eV (0.4%), and more held layers by 0.09 eV (4.8%), where the percentages are of those energies' mean size.", "method": "Plane-wave PAW DFT in our DFT code. rev-vdW-DF2 made the structures and vibrations, from starts that learned potentials proposed, and r²SCAN+rVV10, optB88-vdW and RPBE are single points on those structures. optB88-vdW is close kin to rev-vdW-DF2, so their agreement shows little, and RPBE has no dispersion, so it binds large fragments too weakly. A star marks what is adsorbed. Each fragment is alone in its cell on a clean face, where a film that grows is crowded and rough. Energies are electronic, with no zero-point energy unless they say so. The slab is Ru56, with its lowest 28 atoms held, in a cell of 0.93 nm² by 22.5 Å, with a dipole correction. Its k-mesh is 2×2 shifted for structures and 3×3 for energies, which are extrapolated from a Gaussian smearing of 0.2 eV. Each energy had a search for lower electronic states. rev-vdW-DF2's also tested for a magnet, and the other methods have spin only where it found one. Wavenumbers are with the slab held still, so by the reduced mass the stretch of a bond to one of its atoms is too low, by up to about half where that atom is much the lighter. Reactants and products are each at their lowest found, and apart, from runs that aren't among those timed here. Atoms count as bonded within 1.22 times the sum of their covalent radii plus 0.1 Å, and hollows of different stacking aren't told apart.", "search": "The learned potential PET-MAD began 18 scans and 40 guesses with the bonds half made, and refined the lowest, which it also tried at 24 other places. Another learned potential climbed from 32 copies of the lowest tops. DFT tried 4 of the lowest paths, and a lower one may exist. Moves between sites and conformers are taken to be faster than the step. One calculator jumped between all these structures, which is the likely cause of any warning on its trajectory's energy.", "known_errors": ["Against 15 barriers of small molecules on Ru, Rh, Ir and NiAl, derived from measurements (three are those of functionals that match molecular beams, one of them RPBE), the mean absolute error was 0.41 eV (46% of the mean size) in rev-vdW-DF2, 0.50 (55%) in r²SCAN+rVV10, 0.35 (39%) in optB88-vdW and 0.16 (18%) in RPBE. On average rev-vdW-DF2 put the 7 from the gas 0.56 eV (77%) too low, the 5 splittings on the surface 0.29 eV (31%) too low and the 3 recombinations 0.28 eV (22%) too high. In rev-vdW-DF2, 29 differences between them of over 0.2 eV (0.87 on average) were 58% off, and 86% had the right sign. So rev-vdW-DF2 missed our pass mark (0.2 eV and 25%, with differences under 50% off and 85% right in sign). RPBE met it. Trends between faces are barely tested. No measured case had a halogen, a precursor or a large ligand, or was on Mo or a silicide.", "A random 162 steps were searched again on PET-MAD alone, about three times as hard and from another seed. In rev-vdW-DF2 its top was over 0.1 eV lower (about 14% of a typical barrier) in 24, and that much higher in 11. Only 10 of the lower ones were converged saddles that lead to the products, and those were at most 0.5 eV lower.", "As a test of the program alone, VASP made r²SCAN+rVV10 single points on the same structures for 1099 steps of smaller fragments without spin. Its barriers differed from our DFT code's by a mean 0.004 eV (0.6% of their mean size), and by at most 0.03."], "outcome": "The top is a saddle that was converged on DFT's forces, with a negative curvature along its mode. DFT relaxations from its two sides gave the structures before and after it. Those could stop at 0.05 eV/Å, so either may be a shelf and no true minimum.", "top_above_the_reactants_eV": {"rev-vdW-DF2": 0.73, "r²SCAN+rVV10": 0.74, "optB88-vdW": 0.79, "RPBE": 0.89, "range": "0.16 eV, 20% of their mean size (0.06 eV without RPBE)"}, "reaction_energy_eV": {"rev-vdW-DF2": -0.73, "r²SCAN+rVV10": -0.82, "optB88-vdW": -0.67, "RPBE": -0.55, "range": "0.27 eV, 39% of their mean size (0.15 eV without RPBE)", "signs": "agree"}, "rates": {"about": "By transition-state theory, at kT/h over the highest in free energy of the top and the two sides, with no tunnelling, diffusion or count of equivalent paths. Where two fragments meet, a constant is per site, and is to be multiplied by both coverages. The adsorbate's atoms vibrate harmonically on a rigid slab, with imaginary modes and those under 50 cm⁻¹ raised to that, which understates the entropy of what is loosely bound.", "°C": [200, 300, 400], "forward": {"rev-vdW-DF2_zero_point_change_to_the_top_eV": -0.14, "rev-vdW-DF2_prefactor_over_the_top_at_300_°C_per_s": "7.2e+11", "log10_rate_constant_per_s": {"rev-vdW-DF2": [5.6, 6.6, 7.4], "r²SCAN+rVV10": [5.5, 6.6, 7.4], "optB88-vdW": [5.0, 6.2, 7.0], "RPBE": [3.9, 5.3, 6.3], "range": [1.7, 1.3, 1.1], "range_without_RPBE": [0.6, 0.4, 0.4]}}, "backward": {"rev-vdW-DF2_zero_point_change_to_the_top_eV": -0.02, "rev-vdW-DF2_prefactor_over_the_top_at_300_°C_per_s": "1.2e+13", "log10_rate_constant_per_s": {"rev-vdW-DF2": [-2.4, 0.4, 2.3], "r²SCAN+rVV10": [-3.4, -0.5, 1.6], "optB88-vdW": [-2.2, 0.5, 2.4], "RPBE": [-2.0, 0.7, 2.5], "range": [1.4, 1.2, 0.9], "range_without_RPBE": [1.2, 1.0, 0.8]}}}, "in_rev-vdW-DF2": {"apart": {"NH2N*": "N to 4 Ru", "H*": "H to 3 Ru", "NHN*": "N to 2 Ru (×2)"}, "along_the_path": {"before": {"eV_against_the_top_on_the_structures_mesh": -0.46, "parting_N2–H4_Å": 1.03, "bonded": "N to 2 Ru; N to 1 Ru"}, "top": {"eV_against_the_top_on_the_structures_mesh": 0.0, "parting_N2–H4_Å": 1.36, "bonded": "N to 2 Ru (×2); H to 1 Ru"}, "after": {"eV_against_the_top_on_the_structures_mesh": -1.37, "parting_N2–H4_Å": 2.78, "bonded": "N to 2 Ru (×2); H to 3 Ru"}}, "at_the_top": {"bonds_to_the_slab_Å": {"N1–Ru(s)": [1.99, 1.99], "N2–Ru(s)": [2.13, 2.23], "H4–Ru(s)": [1.74]}, "own_bonds_Å": {"N1–N2": 1.41, "N2–H3": 1.03}, "bader_charge_e": -0.68, "bader_charges_e": {"N1": -0.56, "N2": -0.65, "H3": 0.41, "H4": 0.12}, "work_function_eV": {"clean": 5.2, "with_it": 4.72}, "d_band_centre_of_the_bonded_atoms_when_clean_eV": -1.38, "largest_move_of_a_slab_atom_Å": 0.11, "wavenumbers_cm-1": "1123i 262 308 428 436 466 726 791 933 1198 1674 3275", "structure_Å": "N1 0.00 0.00 1.27; N2 -0.04 -1.40 1.44; H3 -0.25 -1.66 2.41; H4 1.24 -1.88 1.45; Ru(s) 1.22 0.61 -0.18; Ru(s) -1.45 0.65 0.08; Ru(s) 1.22 -2.11 -0.27; Ru(s) -1.50 -2.13 0.07"}}, "run_times": ["a search for a fragment's poses with the learned potential PET-MAD (60 atoms): 93 s on 16 vCPUs (AMD EPYC).", "a search for a step's saddles with the learned potential PET-MAD (60 atoms): 1,101 s on 16 vCPUs (Intel Xeon).", "rev-vdW-DF2 search for a saddle and its ends in our DFT code, with the learned potential PET-MAD choosing the steps, 2 runs (60 atoms): 308 to 730 s each on 16 vCPUs (AMD EPYC, Intel Xeon).", "rev-vdW-DF2 relaxation of a slab in our DFT code (56 atoms): 27 s on 16 vCPUs (AMD EPYC).", "rev-vdW-DF2 single point on a slab in our DFT code, with a search for lower electronic states, 3 runs (56 to 60 atoms): 19 to 451 s each on 16 vCPUs (AMD EPYC).", "r²SCAN+rVV10 single point on a slab in our DFT code, with a search for lower electronic states, 2 runs (56 to 60 atoms): 134 to 194 s each on 16 vCPUs (AMD EPYC).", "optB88-vdW single point on a slab in our DFT code, with a search for lower electronic states, 2 runs (56 to 60 atoms): 45 to 51 s each on 16 vCPUs (AMD EPYC, Intel Xeon).", "RPBE single point on a slab in our DFT code, with a search for lower electronic states, 2 runs (56 to 60 atoms): 65 to 84 s each on 16 vCPUs (Intel Xeon).", "searches for saddles and their ends with a learned potential, and not DFT (60 atoms): 15 s on one shared H100.", "rev-vdW-DF2 force constants of an adsorbate by finite differences in our DFT code (60 atoms): 176 s on 16 vCPUs (AMD EPYC)."]}